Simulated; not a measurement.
{"formula": "BaZrS3", "space_group": "Pnma", "property": "point defect", "of": {"defect": "F on S's site", "site": ["S", "4c", 0.4951, 0.25, 0.5633]}, "method": {"name": "r²SCAN+rVV10 supercell at one k-point, searched from several starting structures in PBEsol, corrected for its size, and set against HSE06's band edges", "program": "VASP 6.6.1, with our DFT code for the band edges and the permittivity, and pydefect 0.10.1 for the correction", "known_error": "Twenty donors' levels were 0.15 eV from measured ones on average, but the seven deeper than 0.1 eV were 0.4 off and the worst 1.4; formation energies were 0.5 eV off for Schottky and Frenkel pairs, nearly all in halides, and a like calculation of neutral oxygen vacancies was 0.8 eV off."}, "notes": ["Only the nearest neighbours are listed, so longer bonds may be left out.", "The remaining notes are on the crystal's structure and ground state.", "The gap in r²SCAN+rVV10 is typically 20 to 30% too narrow, by our tests."], "caution": "Some of these results are doubtful; see the notes after them.", "values": {"host_band_gap_eV": 1.81, "stable_charges": [1, 0], "transition_levels": [{"charges": "+1/0", "above_valence_band_eV": 1.81, "below_conduction_band_eV": 0.0, "kind": "shallow donor"}], "formation_energy_with_fermi_level_at_valence_band_top_eV": {"+1": -1.38, "0": 0.43}, "formation_energy_with_fermi_level_in_mid_gap_eV": -0.47, "growth_for_these_energies": {"favours_the_defect": "most", "chemical_potentials_from_elements_at_0_K_eV": {"F": -4.92, "S": -2.05}, "in_equilibrium_with": ["solid ZrS (structure by analogy)", "solid Ba₂ZrF₈ from the Materials Project", "solid Ba₃Zr₂S₆ (structure by analogy)"]}}, "structure": {"cell": {"a": 7.098, "b": 9.993, "c": 7.011}, "sites": [["Ba", "4c", 0.0467, 0.25, 0.4902], ["Zr", "4a", 0, 0, 0], ["S", "4c", 0.4951, 0.25, 0.5633], ["S", "8d", 0.2105, 0.533, 0.7105]], "relaxed_in": "r²SCAN+rVV10", "starting_structure": "a calculated one from the Materials Project"}, "ground_state": {"method": "r²SCAN+rVV10", "program": "our DFT code", "energy_above_hull_meV_per_atom": 0, "magnetic_order": "none"}, "notes_on_the_results": {"notes": ["Charges from +1 to −1 were calculated, in a supercell of 60 atoms whose images lie 10.0 Å apart. There, at one mean-value k-point, away from Γ, VASP relaxed ten defect structures with PBEsol, and then, with r²SCAN+rVV10, the best at each charge that the defect held. A relaxation stops, often at its first step in the second functional, once it is predicted to gain under 4 meV more in the first or 8 meV in the second, and that gain is counted. One that runs out of steps may have up to 50 meV left. The size correction (after Kumagai and Oba) uses a static permittivity of 59 to 66 by axis. Of two sites it is on the one that is lowest at a charge of +1, by 0.09 eV in PBEsol. Its other charges were started only there, and on another site its levels may differ.", "Aligned by the mean electrostatic potential, HSE06's valence-band top lies 0.35 eV below r²SCAN+rVV10's, and its conduction-band bottom 0.13 eV above r²SCAN+rVV10's, whose gap is 1.33 eV with the supercell's settings. Unless it is said below, a deep level stays put while those edges move, so its depth changes by that edge's shift.", "The level (+1/0) is shallow: no deeper state of its electron was found by a search that began in PBEsol, and a hydrogen-like model with a calculated band mass of 0.36 free-electron masses binds it by under 0.01 eV.", "At a charge of +1, it has 1 Zr at 2.06 Å and 2 Ba at 2.98 to 3.05 Å, where S had 2 Zr at 2.54 Å and 2 Ba at 3.15 to 3.22 Å (of which 1 Zr is now 3.14 Å away), and lies 0.4 Å off the site.", "At a charge of −1 the extra electrons spread widely from each of the search's usual starting structures that settled in PBEsol, whose conduction band lies too low. So three distorted starting structures were relaxed again at a k-point where that band lies 0.60 eV higher. None gave a settled structure with those electrons localised in the gap. A DX centre isn't ruled out.", "F₂ is taken as no richer than at 1000 K and 1 bar, and all else is at 0 K. With the Fermi level less than 1.38 eV above the valence-band top its energy is below zero, so it would form until it had pushed the Fermi level back."]}, "run_times": {"this_property": ["Our DFT code, r²SCAN single point, 2 runs (20 atoms): 14 s (24 k-points) and 29 s (90 k-points) on 4 vCPUs (Intel Xeon 6975P-C).", "Our DFT code, r²SCAN single point with band energies, 4 runs (20 atoms): from 12 s (32 k-points, bands at 4 k-points) to 36 s (24 k-points, bands at 57 k-points) on 4 vCPUs, summing to 1.8 min.", "Our DFT code, HSE06 single point with band energies (20 atoms, 32 k-points, bands at 4 k-points): 2.2 min on 32 vCPUs (AMD EPYC).", "Our DFT code, r²SCAN DFPT Γ-point phonons, permittivity and Born charges with their ground state (20 atoms, 72 k-points, further k-points of its own for the field's response): 2.7 min on 16 vCPUs (AMD EPYC).", "pydefect, finite-size charge corrections, 11 runs: 2 to 4 s each on 4 vCPUs (AMD EPYC), summing to 34 s.", "Its runs, timed or not, include those on the perfect crystal, and any on an element, but not those behind its hull of competing phases."]}}